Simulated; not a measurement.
{"formula": "BaBiO2Cl", "space_group": "Cmcm", "property": "relaxed structure and formation energy", "method": {"name": "r²SCAN", "program": "dft", "known_error": "On oxides and halides in our tests, it missed measured formation enthalpies by 0.07 eV per atom and volumes by 1% on average. Its competing phases and elements may have used one too. Put on one zero, their energies agreed within 0.13 meV per atom in nine of ten, but about one magnetic run in fifty ended in another state."}, "notes": ["A learned potential took the relaxation's first steps, and DFT finished it. No distortion of lower symmetry was looked for, except any that an order of spins or orbitals brings, so the crystal may be unstable against one.", "The values with spin–orbit coupling rest on a further run, with no atom moved. All the others leave it out. In our tests on four compounds of Pb, formation energies lay 0.12 eV per atom below measured enthalpies on average without the coupling, and 0.03 below with it.", "The hull is built from a list of measured and predicted phases of these elements, in the same method. Most of those were relaxed by a learned potential and then loosely by DFT, which in a few left the potential's cell as it was.", "Without spin–orbit coupling, which lowers free atoms of Tl, Pb, Bi and Po, the cohesive energy is too high.", "The formation energy is relative to bcc Ba, rhombohedral Bi, O₂ molecules and Cl₂ molecules.", "With spin–orbit coupling a gap in r²SCAN is usually too narrow, so it needn't be nearer the real one than the gap without."], "values": {"formation_energy_eV_per_atom": -2.241, "energy_above_hull_meV_per_atom": 0, "cohesive_energy_eV_per_atom": 4.5, "band_gap_eV": 3.7, "gap_is_direct": false, "least_direct_gap_eV": 3.72, "density_g_per_cm3": 6.22, "volume_Å3_per_atom": 22.09, "magnetic_order": "none", "formation_energy_with_spin_orbit_eV_per_atom": -2.162, "band_gap_with_spin_orbit_eV": 3.39, "least_direct_gap_with_spin_orbit_eV": 3.41, "dimensions_of_bonding": 3, "is_polar": false, "nearest_neighbours_Å": {"Bi–O": 2.19, "Ba–O": 2.66, "Ba–Cl": 3.31}, "neighbours": {"Ba": "4 O at 2.66 Å and 4 Cl (2 at 3.31 and 2 at 3.44 Å) [BaO₄Cl₄ square antiprism]", "Bi": "4 O at 2.19 Å [BiO₄, all to one side, with angles of 75, 81 and 126°]", "O": "2 Bi at 2.19 Å (105° apart) and 2 Ba at 2.66 Å", "Cl": "4 Ba (2 at 3.31 and 2 at 3.44 Å)"}, "shortest_distances_of_other_pairs_Å": {"Bi–Bi": 3.47, "Ba–Bi": 3.9}, "lowest_mixture_of_other_formulas": [{"formula": "Ba3BiO3Cl3", "space_group": "Pnma", "share_of_atoms": 0.667, "formation_energy_eV_per_atom": -2.632, "structure_is_from": "the Materials Project"}, {"formula": "Bi2O3", "space_group": "P2_1/c", "share_of_atoms": 0.333, "formation_energy_eV_per_atom": -1.284, "structure_is_from": "the Materials Project"}], "energy_above_that_mixture_meV_per_atom": -58}, "measured": ["Measured: band gap 3.71 eV (powder, UV-vis diffuse reflectance)."], "structure": {"cell": {"a": 5.919, "b": 13.066, "c": 5.712}, "sites": [["Ba", "4c", 0, 0.1186, 0.25], ["Bi", "4c", 0, 0.4244, 0.25], ["O", "8e", 0.2743, 0, 0], ["Cl", "4c", 0, 0.7535, 0.25]], "relaxed_in": "r²SCAN", "before_relaxation": {"source": "a calculated one from the Materials Project", "space_group": "Cmcm", "cell": {"a": 5.994, "b": 13.392, "c": 5.784}, "sites": [["Ba", "4c", 0, 0.1174, 0.25], ["Bi", "4c", 0, 0.4259, 0.25], ["O", "8e", 0.2724, 0, 0], ["Cl", "4c", 0, 0.7541, 0.25]]}}, "notes_on_the_results": {"notes": ["Through its 4 O and 4 Cl, Ba shares edges with 6 Ba and 2 Bi, and corners with 4 Ba and 4 Bi. Through its 4 O, Bi shares edges with 2 Ba and 2 Bi, and corners with 4 Ba.", "Learned potentials relaxed some other structures of this formula and put them higher, and DFT didn't calculate them. The nearest is in space group I4mm, and is estimated to lie about 95 meV per atom higher.", "The relaxed crystal is itself among the listed phases, one from the Materials Project, and the Materials Project or the COD lists a sample in its space group.", "No moments survive from a start with parallel spins.", "The band gap is indirect, from the zone-boundary point k = (0.5, 0.5, 0) to a point near k = (0.39, 0.06, 0). At their nearest, the two edges' k-points lie 0.24 Å⁻¹ apart. The least direct gap lies at a point near k = (0.41, 0.04, 0). Here k is in the reciprocal axes of the conventional cell.", "Without spin–orbit coupling, a wide gap in r²SCAN of an oxide of Bi is typically within about 10% of the measured edge of absorption."]}, "run_times": {"relaxation_and_ground_state": ["r²SCAN single point, 3 runs (10 atoms): from 7 s (36 k-points) to 16 s (200 k-points) on 4 vCPUs (AMD EPYC), summing to 35 s.", "r²SCAN relaxation (10 atoms, 48 k-points, 5 steps): 15 s on 4 vCPUs (AMD EPYC).", "r²SCAN single point with band energies, 3 runs (10 atoms, 48 k-points): from 10 s (bands at 23 k-points) to 14 s (bands at 60 k-points) on 4 vCPUs (AMD EPYC), summing to 34 s.", "r²SCAN+SOC single point with band energies, 2 runs (10 atoms, 36 k-points): 9 s (bands at 14 k-points) and 9 s (with a search for the band edges over many further k-points) on 16 vCPUs (AMD EPYC).", "Together these used 10 vCPU-minutes."]}}